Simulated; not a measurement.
{"formula": "K4LaTb3Se8", "space_group": "R-3m", "property": "refractive index and optical absorption", "method": {"name": "r²SCAN+rVV10 by independent particles, moved to HSE06's gap, without excitons, local fields, phonons or spin–orbit coupling", "program": "our DFT code", "known_error": "We have no test with 4f electrons held in the core, and in our tests on 54 other crystals with direct gaps over 1.2 eV, it missed the refractive index measured below the gap by 3% on average."}, "notes": ["The 4f electrons of Tb are held in the core, so every transition from or to them is missing, and the real crystal can absorb light below these onsets. r²SCAN+rVV10 misplaces the f levels of La, so the transitions from or to them are unreliable.", "The onsets share the error of HSE06's gap. In our tests on six semiconductors with 4f electrons in the core, HSE06's gap was narrower than the measured one, mostly an edge of absorption, by 0.35 eV on average and by up to 0.6.", "The remaining notes are on the crystal's structure and ground state.", "Tb is calculated as trivalent, with its 4f electrons held in the core, so their moment and levels are left out. Its PAW file is pslibrary's, regenerated with an added f projector that was set by agreement with VASP.", "The gap in r²SCAN+rVV10 is usually too narrow, but the 4f levels that are left out, above all Pr's and Tb's, can really lie inside a wide gap, and make the real one narrower still."], "values": {"refractive_index_at_long_wavelengths": 2.28, "electronic_permittivity": 5.2, "refractive_index_at_589_nm": 2.43, "refractive_index_at_589_nm_by_polarisation": {"across c": 2.49, "along c": 2.31}, "birefringence_at_long_wavelengths": 0.13, "birefringence_at_589_nm": 0.179, "abbe_number": null, "onset_of_direct_absorption_at_1_per_μm_eV": 3.3, "onset_above_band_gap_eV": 0.55, "onset_of_direct_absorption_at_10_per_μm_eV": 3.5, "direct_absorption_at_589_nm_per_μm": 0, "efficiency_of_an_ideal_solar_cell_0.5_μm_thick_by_direct_absorption_percent": 2.0}, "structure": {"cell": {"a": 8.487, "c": 22.666}, "sites": [["K", "3a", 0, 0, 0], ["K", "9e", 0.5, 0, 0], ["La", "3b", 0, 0, 0.5], ["Tb", "9d", 0.5, 0, 0.5], ["Se", "6c", 0, 0, 0.2358], ["Se", "18h", 0.1616, 0.8384, 0.0963]], "relaxed_in": "r²SCAN+rVV10", "starting_structure": "a calculated one from the Alexandria database"}, "ground_state": {"method": "r²SCAN+rVV10", "program": "our DFT code", "energy_above_hull_meV_per_atom": 7, "magnetic_order_without_4f_moments": "none"}, "notes_on_the_results": {"notes": ["Every transition is moved up by 0.45 eV, which makes the least direct gap 2.74 eV, as in HSE06. That is also its band gap. The calculated cell is nearly 4 copies of a smaller one, whose bands it folds together, so the least direct gap here may be an indirect gap of that smaller cell.", "The transition across r²SCAN+rVV10's least direct gap, at Γ in this cell's folded zone, is forbidden or nearly so: its Kane energy 2|p|²/m is under 0.01 eV. The first transition at that point whose mean Kane energy is 1 eV or more lies 0.55 eV higher.", "Direct absorption that is under 1 per μm, but can still matter in a thick piece, begins at the least direct gap of 2.74 eV.", "Some polarisation reaches 1 per μm at 3.29 eV, and at 3.41 eV all of them do, a spread of 0.12 eV. By axis, it is first reached at 3.29 eV across c and 3.41 eV along c.", "Up to 10 eV, the mean ε₂, smoothed by 0.1 eV, has peaks of 8.1 at 4.0 eV, 8.0 at 6.8 eV and 8.1 at 7.5 eV.", "The mean index rises by 0.1348 from 656 to 486 nm, for an Abbe number of 10.6, which doesn't count, since the crystal absorbs at or near those wavelengths.", "Sunlight (AM1.5G) offers 3.6 mA/cm² above the band gap of 2.74 eV, of which a film 500 nm thick on a mirror, with no reflection at its front, absorbs 0.9. With only the radiative loss of a perfect absorber with that gap, a film's efficiency would be 2.0%."]}, "run_times": {"this_property": ["Our DFT code, HSE06 single point with band energies (16 atoms, 25 k-points, bands at 3 k-points): 3.0 min on 16 vCPUs (Intel Xeon).", "Our DFT code, r²SCAN+rVV10 single point with independent-particle optics (16 atoms, 50 k-points, 214 bands, k·p interpolation between the k-points): 2.9 min on 4 vCPUs (Intel Xeon).", "Our DFT code, r²SCAN+rVV10 single point with independent-particle optics (16 atoms, 50 k-points, 1 k-point for the optics, 57 empty bands): 62 s on 4 vCPUs (Intel Xeon).", "Together these used 64 vCPU-minutes."]}}